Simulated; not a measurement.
{"formula": "Cs2MoBr5Cl", "space_group": "Fmm2", "property": "Bader charges", "method": {"name": "r²SCAN+U+rVV10 (U = 2.7 eV on Mo), with Bader's analysis of the density", "program": "our DFT code", "known_error": "In our tests on over 100 crystals, our DFT code's and VASP's mean charges of an element differed by 0.01 e in the median, and by about 0.3 e at most, in perchlorates, where our DFT code's match a calculation with all the electrons."}, "notes": ["Sites are numbered by element in the order of the structure's list, and are given only where an element's atoms differ by 0.05 e or more.", "A Bader charge is not an oxidation state: in a salt it's usually smaller, and in an alloy it also counts how the atoms share the space.", "Our own script averages the atoms' charges, and gives any maximum of the density on a bond between two like atoms of a non-metal or metalloid to those atoms.", "The remaining notes are on the crystal's structure and ground state.", "r²SCAN+U+rVV10 can choose the wrong magnetic order, or give one to a crystal that really has none.", "With a U, an order of the d orbitals can distort a crystal far more than it really does."], "caution": "The crystal's structure or ground state is in some doubt; see the notes after the results.", "structure": {"cell": {"a": 10.438, "b": 10.919, "c": 10.472}, "sites": [["Cs", "8b", 0.25, 0.25, 0], ["Mo", "4a", 0, 0, 0.2486], ["Br", "4a", 0, 0, 0.4918], ["Br", "8c", 0, 0.2378, 0.2494], ["Br", "8d", 0.2439, 0, 0.2508], ["Cl", "4a", 0, 0, 0.021]], "relaxed_in": "r²SCAN+U+rVV10 (U = 2.7 eV on Mo)", "starting_structure": "a calculated one from the Alexandria database"}, "values": {"mean_charges_e": {"Cs": 0.86, "Mo": 1.79, "Br": -0.58, "Cl": -0.61}, "charges_of_unlike_sites_e": {"Br1": -0.56, "Br2": -0.61, "Br3": -0.55}, "mean_basin_volumes_Å3": {"Cs": 36.3, "Mo": 13.5, "Br": 35.9, "Cl": 31.8}}, "ground_state": {"method": "r²SCAN+U+rVV10", "program": "our DFT code", "energy_above_hull_meV_per_atom": 2, "magnetic_order": "antiferromagnetic"}, "notes_on_the_results": {"notes": ["The remaining notes are on the crystal's structure and ground state.", "The crystal's relaxation began in space group I4mm with 9 atoms in the primitive cell, and didn't keep that symmetry.", "The gap in r²SCAN+U+rVV10 may be too narrow, but a U on Mo or W can also open a gap in a crystal that is really a metal."]}, "run_times": {"this_property": ["Our DFT code, r²SCAN+U+rVV10 single point with Bader charges (18 atoms, 64 k-points, spin-polarised): 76 s on 16 vCPUs (Intel Xeon)."]}}